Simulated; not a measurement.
{"fragment": "Al(CH3CH(CH2)CH3)F", "formula": "AlC4H9F", "abbreviations": {"CH3CH(CH2)CH3": "isobutyl, C4H9"}, "face": "Al₃Ti(110)", "about": "Part of a network of reactions for the thermal atomic layer deposition of Al3Ti on itself. The slab was cut from the crystal at rev-vdW-DF2's lattice (a = 3.833, c = 8.610 Å), and is 8.1 Å thick, with its lowest 57% of atoms held and Al outermost. In rev-vdW-DF2 it had the lowest surface energy of 23 endings of 9 low-index faces that aren't polar, each in its smallest cell, at chemical potentials midway between those of the film's equilibria with its two neighbouring solids. In rev-vdW-DF2's tests of this slab with Cl, CO and an adatom, a finer k-mesh than the energies' moved an energy of adsorption by up to 0.03 eV (1.9%), a wider cell (where the site was the same) by 0.007 eV (0.5%), and more held layers by 0.07 eV (4.5%), where the percentages are of those energies' mean size.", "method": "Plane-wave PAW DFT. rev-vdW-DF2 made the structures and vibrations, from starts that learned potentials proposed, and r²SCAN+rVV10, optB88-vdW and RPBE are single points on those structures. optB88-vdW is close kin to rev-vdW-DF2, so their agreement shows little, and RPBE has no dispersion, so it binds large fragments too weakly. A star marks what is adsorbed. Each fragment is alone in its cell on a clean face, where a film that grows is crowded and rough. Energies are electronic, with no zero-point energy unless they say so. The slab is Al66Ti18, with its lowest 48 atoms held, in a cell of 1.40 nm² by 27.5 Å, with a dipole correction. Its k-mesh is 2×2 shifted for structures and 3×3 shifted for energies, which are extrapolated from a Gaussian smearing of 0.2 eV. Each energy had a search for lower electronic states. rev-vdW-DF2's also tested for a magnet, and the other methods have spin only where it found one. Free molecules and solids were relaxed in rev-vdW-DF2 too, in cells and meshes of their own, and each method has one cutoff for them and the slab. Atoms count as bonded within 1.22 times the sum of their covalent radii plus 0.1 Å, and hollows of different stacking aren't told apart. Wavenumbers are with the slab held still, so by the reduced mass the stretch of a bond to one of its atoms is too low, by up to about half where that atom is much the lighter.", "search": "The learned potential PET-MAD relaxed 112 starts, which were made by docking it at random sites. It then tried 96 changes to the lowest. Another learned potential relaxed 144 more starts. DFT relaxed 5 of the proposed structures.", "known_errors": ["Against 9 binding energies of H, O and small molecules on Ru, Rh and Ir, derived from measurements, the mean absolute error was 0.33 eV (29% of the mean size) in rev-vdW-DF2, 0.49 (43%) in r²SCAN+rVV10, 0.33 (29%) in optB88-vdW and 0.29 (25%) in RPBE. In rev-vdW-DF2, all of them were too strong. RPBE's error is mostly that of NH₃ and two alkanes, which it binds too weakly or not at all. In rev-vdW-DF2, 7 differences between them of over 0.2 eV (0.61 on average) were 25% off, and 100% had the right sign. So rev-vdW-DF2 missed our pass mark (0.2 eV and 25%, with differences under 50% off and 85% right in sign). Trends between faces are barely tested. No measured case had a halogen, a precursor or a large ligand, or was on Mo or a compound.", "In all 26 whole reactions that were checked against tabulated enthalpies (of metal halides, carbonyls and RuO₄), all four methods put the way from the gaseous precursor to the film too far uphill, by a mean 1.6 to 1.9 eV a molecule (47% to 57% of the mean size). Their spread doesn't show this error, and how it's shared among the steps is unknown.", "A random 75 early fragments were searched again, about three times as hard and from another seed. In rev-vdW-DF2 that found a state over 0.1 eV lower (3% of a mean formation energy) in 6 of them, by at most 0.8 eV. The larger ones among them had had about 50 to 65 starts on PET-MAD, where later ones have 112."], "formation_energy_eV": {"reaction": "Al(solid) + 4 CH4(g) + HF(g) → Al(CH3CH(CH2)CH3)F* + 4 H2(g)", "rev-vdW-DF2": -0.16, "r²SCAN+rVV10": 0.01, "optB88-vdW": -0.37, "RPBE": 1.18, "range": "1.55 eV, 360% of their mean size (0.38 eV without RPBE)", "signs": "differ, but only by RPBE's"}, "in_rev-vdW-DF2": {"bonded": "Al to 4 Al and 1 Ti; F to 1 Al", "bonds_to_the_slab_Å": {"Al1–Ti(s)": [2.69], "Al1–Al(s)": [2.79, 2.91, 2.99, 3.15], "F15–Al(s)": [1.88]}, "own_bonds_Å": {"Al1–C2": 1.98, "C2–C5": 1.53, "C5–C7": 1.53, "C5–C11": 1.53, "Al1–F15": 1.88}, "bader_charge_e": -0.58, "bader_charges_e": {"Al1": 1.14, "C2": -0.67, "C5": 0.08, "C7": 0.03, "C11": 0.01, "F15": -0.98}, "work_function_eV": {"clean": 4.3, "with_it": 4.22}, "d_band_centre_of_the_bonded_atoms_when_clean_eV": 1.23, "largest_move_of_a_slab_atom_Å": 0.15, "poses_and_their_eV_above_it_on_the_structures_mesh": [["Al to 4 Al and 1 Ti; F to 1 Al", 0.0], ["Al to 4 Al and 1 Ti; F to 1 Al", 0.02]], "structure_Å": "Al1 0.00 0.00 1.43; C2 0.42 -0.69 3.23; H3 -0.50 -1.22 3.56; H4 0.52 0.17 3.93; C5 1.63 -1.61 3.36; H6 1.61 -2.35 2.52; C7 1.61 -2.43 4.65; H8 0.70 -3.04 4.72; H9 1.64 -1.77 5.53; H10 2.48 -3.11 4.71; C11 2.94 -0.82 3.23; H12 2.98 -0.26 2.28; H13 3.82 -1.49 3.27; H14 3.03 -0.10 4.06; F15 -1.16 1.42 1.85; Ti(s) 0.15 -0.16 -1.25; Al(s) -1.24 -2.31 -0.01; Al(s) 1.52 1.99 -0.05; Al(s) 1.53 -2.34 -0.05; Al(s) -1.32 2.07 0.10"}, "run_times": ["a search for a fragment's poses with the learned potential PET-MAD (99 atoms): 727 s on 16 vCPUs (AMD EPYC).", "relaxations with a learned potential, and not DFT (99 atoms): 42 s on one shared H100.", "rev-vdW-DF2 relaxation of a slab, 6 runs (84 to 99 atoms): 22 to 689 s each on 16 vCPUs (AMD EPYC, Intel Xeon).", "rev-vdW-DF2 single point on a slab, with a search for lower electronic states, 3 runs (84 to 99 atoms): 15 to 291 s each on 16 vCPUs (AMD EPYC).", "r²SCAN+rVV10 single point on a slab, with a search for lower electronic states, 2 runs (84 to 99 atoms): 85 to 177 s each on 16 vCPUs (AMD EPYC).", "optB88-vdW single point on a slab, with a search for lower electronic states, 2 runs (84 to 99 atoms): 29 to 171 s each on 16 vCPUs (AMD EPYC, Intel Xeon).", "RPBE single point on a slab, with a search for lower electronic states, 2 runs (84 to 99 atoms): 21 to 50 s each on 16 vCPUs (AMD EPYC, Intel Xeon).", "rev-vdW-DF2 force constants of an adsorbate by finite differences in the DFT code, 3 runs (99 atoms): 509 to 1,054 s each on 16 vCPUs (Intel Xeon)."]}